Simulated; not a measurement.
{"material": "amorphous Ti₃₉Al₃₀W₂₅Ta₆", "family": "amorphous metals", "design": {"base": "Ti", "second": "Ta", "second_percent": 6, "third": "W", "third_percent": 25, "fourth": "Al", "fourth_percent": 30}, "nominal_atomic_percent": {"Al": 30.0, "Ta": 6.0, "Ti": 39.0, "W": 25.0}, "method": "One cell of this glass, which learned potentials quenched from the melt and DFT then relaxed. One cell's values scatter about the glass's. So fast a quench leaves more disorder than a real glass has, and the composition may really crystallise or unmix. VASP then calculated the cells in r²SCAN at one k-point, without spin. A cell counts as relaxed if no force is over 0.15 eV/Å. For the moduli, our DFT code relaxed the atoms of this cell further, to a tolerance of 0.01 eV/Å, in r²SCAN at one k-point, at VASP's volume and with spin treated as in VASP. No atom moved by more than 0.04 Å. Our DFT code then relaxed the atoms again under each of six strains, at ±1%. A cell gives no moduli if an atom then moves by over 0.15 Å. One k-point is coarse for a metal, so a finer mesh could move the moduli either way. The moduli are Voigt's averages, an upper bound. Neighbours are counted within the mean of their solid-angle shells, and their means are over the atoms. The mean bond length is over all those pairs. The check against measurements used each kind of bond's median instead, and not this mean. The formation energy is from the elements' crystals and molecules, whose runs had their own cutoff and k-meshes, with no correction.", "check_against_measurements": {"summary": "Against measurements on amorphous metals, this method's mean error, and its root-mean-square error in a change, were: density 3% high and 9% (31 cases); Young's modulus 9% low and 17% (58 cases, and 2 with no value). Over amorphous materials of all sorts, they were 1% high and 2% for 50 bond lengths, and 1% high and 13% for 53 coordination numbers. No formation energy or thermal conductivity was compared. Magnetisations were compared almost only for alloys rich in Fe, Co and Ni. The spins start parallel, so a dilute alloy can keep a moment here and really be no ferromagnet, as Co₄₅Y₅₅ did, with 0.12 T. Moduli for which DFT relaxed the atoms under strain, as here, weren't compared with measurements. In those that were, a learned potential proposed how the atoms shift, which relaxes them less fully, and so gives stiffer values. So this record's method is probably further below measured moduli, on average, than that comparison shows.", "properties": {"density": {"bar": "missed, with an error in a change of 9%, against a bar of 5.5% and 80% for predicting no change", "least_change_taken_as_resolved": "10%"}, "Young's modulus": {"bar": "unchecked", "least_change_taken_as_resolved": "22%"}}}, "atoms_in_the_cell": {"Al": 30, "Ta": 6, "Ti": 39, "W": 25}, "density_g_per_cm3": 8.432, "youngs_modulus_gpa": 100.915, "mean_coordination": 12.42, "mean_bond_length_angstrom": 2.897, "formation_energy_ev_per_atom": -0.032, "bulk_modulus_gpa": 146.307, "shear_modulus_gpa": 36.43, "failures": [], "structure_from_the_learned_potential": {"cubic_cell_side_angstrom": 11.819, "positions_angstrom": {"Al": [[10.43, 3.858, 2.173], [10.896, 7.138, 6.4], [2.536, 3.808, 6.048], [9.759, 2.744, 6.51], [2.383, 8.557, 5.151], [8.185, 1.127, 8.269], [7.987, 2.337, 10.43], [5.669, 1.343, 6.739], [1.712, 2.795, 8.633], [6.168, 6.276, 4.293], [3.384, 9.614, 10.477], [8.59, 9.433, 9.884], [6.204, 4.124, 2.705], [6.817, 8.467, 5.691], [2.793, 0.299, 9.821], [7.529, 10.662, 7.281], [10.485, 1.187, 4.462], [10.177, 8.077, 2.076], [10.972, 10.599, 3.208], [11.644, 10.722, 0.684], [10.318, 2.893, 11.57], [3.327, 5.259, 10.32], [4.72, 4.632, 0.639], [1.336, 6.019, 5.123], [5.31, 1.7, 9.464], [4.476, 9.038, 6.597], [0.782, 10.33, 10.248], [3.221, 11.035, 5.312], [8.368, 11.498, 3.281], [3.539, 7.324, 0.018]], "Ta": [[9.392, 9.665, 5.284], [10.007, 0.058, 10.385], [3.934, 6.338, 6.032], [4.428, 3.995, 8.013], [4.908, 10.907, 8.542], [8.541, 5.767, 2.551]], "Ti": [[3.135, 1.086, 7.231], [5.293, 3.754, 5.416], [0.981, 3.372, 3.793], [11.723, 4.442, 7.323], [10.074, 11.815, 6.952], [3.91, 7.39, 8.74], [0.96, 8.251, 1.024], [10.629, 5.947, 0.124], [5.899, 6.588, 10.678], [7.851, 4.537, 0.41], [9.454, 4.431, 9.604], [7.049, 11.514, 10.45], [8.19, 7.601, 0.371], [7.515, 8.717, 3.035], [10.859, 1.135, 1.761], [11.11, 9.399, 8.16], [0.133, 5.993, 2.687], [6.131, 1.485, 3.442], [3.566, 4.95, 3.478], [3.159, 2.693, 11.141], [0.507, 10.662, 5.688], [2.253, 0.276, 0.836], [10.541, 4.792, 4.783], [8.212, 1.016, 0.924], [1.395, 7.522, 10.124], [0.608, 4.474, 10.347], [6.564, 5.976, 7.177], [1.825, 10.082, 3.066], [8.937, 10.306, 0.731], [8.888, 6.969, 4.8], [7.923, 4.131, 5.009], [4.702, 8.818, 3.844], [3.857, 9.492, 1.375], [5.954, 9.062, 11.27], [5.894, 2.164, 0.588], [6.147, 4.246, 10.066], [6.377, 8.552, 8.568], [6.016, 11.026, 4.93], [5.69, 7.043, 1.693]], "W": [[0.925, 3.004, 1.139], [8.744, 8.175, 7.478], [0.576, 1.375, 10.825], [8.393, 6.709, 9.642], [10.702, 8.519, 11.046], [6.293, 10.76, 1.616], [8.407, 2.528, 3.058], [1.289, 0.856, 3.502], [2.151, 5.562, 8.035], [3.456, 2.556, 2.053], [9.185, 5.331, 7.155], [7.93, 1.13, 5.49], [0.615, 1.823, 6.189], [10.792, 2.248, 8.883], [3.44, 1.836, 4.595], [4.752, 11.73, 11.594], [2.595, 7.301, 2.781], [1.361, 7.79, 7.333], [11.005, 6.714, 9.056], [4.115, 11.687, 2.843], [11.771, 8.293, 4.245], [0.573, 0.254, 8.246], [7.223, 3.503, 7.703], [2.327, 10.032, 8.014], [2.091, 5.275, 0.98]]}}, "structure_relaxed_by_dft": {"cubic_cell_side_angstrom": 11.807, "positions_angstrom": {"Al": [[10.336, 3.776, 2.108], [10.962, 7.368, 6.372], [2.52, 3.767, 6.007], [9.75, 2.779, 6.454], [2.426, 8.442, 4.989], [8.238, 1.238, 8.296], [7.904, 2.375, 10.461], [5.73, 1.426, 6.783], [1.758, 2.78, 8.62], [6.186, 6.395, 4.328], [3.584, 9.5, 10.34], [8.531, 9.485, 9.933], [6.29, 4.208, 2.702], [6.874, 8.6, 5.746], [2.843, 0.262, 9.802], [7.559, 10.723, 7.392], [10.48, 1.008, 4.499], [10.174, 8.081, 1.922], [10.831, 10.466, 3.219], [11.578, 10.574, 0.728], [10.312, 2.852, 11.51], [3.31, 5.198, 10.321], [4.727, 4.662, 0.66], [1.314, 5.957, 5.004], [5.323, 1.714, 9.499], [4.458, 8.925, 6.582], [0.939, 10.284, 10.368], [3.111, 10.984, 5.339], [8.301, 11.506, 3.319], [3.505, 7.268, 0.027]], "Ta": [[9.318, 9.819, 5.426], [10.021, 0.069, 10.395], [3.878, 6.214, 5.961], [4.438, 4.006, 7.982], [4.916, 10.98, 8.428], [8.569, 5.842, 2.552]], "Ti": [[3.217, 1.088, 7.231], [5.307, 3.779, 5.378], [0.919, 3.319, 3.773], [11.75, 4.356, 7.226], [10.141, 0.005, 7.049], [3.918, 7.196, 8.633], [0.935, 8.108, 0.98], [10.537, 5.934, 11.761], [5.85, 6.726, 10.6], [7.862, 4.548, 0.392], [9.48, 4.313, 9.451], [7.051, 11.563, 10.551], [8.157, 7.662, 0.348], [7.567, 8.729, 3.036], [10.858, 1.06, 1.757], [11.225, 9.409, 8.318], [0.042, 5.923, 2.565], [6.04, 1.569, 3.435], [3.629, 4.853, 3.462], [3.196, 2.648, 11.145], [0.425, 10.416, 5.697], [2.162, 0.245, 0.83], [10.474, 4.906, 4.707], [8.241, 1.127, 0.971], [1.369, 7.455, 10.072], [0.58, 4.44, 10.304], [6.494, 6.181, 7.285], [1.728, 10.038, 3.035], [8.867, 10.362, 0.777], [8.959, 7.108, 4.811], [7.878, 4.239, 5.13], [4.729, 8.942, 3.759], [3.669, 9.55, 1.257], [6.004, 9.181, 11.472], [5.882, 2.223, 0.564], [6.11, 4.306, 10.07], [6.335, 8.679, 8.716], [5.932, 11.102, 5.034], [5.662, 7.067, 1.72]], "W": [[0.91, 2.922, 1.124], [8.804, 8.237, 7.602], [0.617, 1.352, 10.777], [8.34, 6.594, 9.716], [10.671, 8.511, 10.894], [6.262, 10.773, 1.722], [8.372, 2.531, 3.197], [1.274, 0.816, 3.496], [2.073, 5.469, 8.046], [3.385, 2.481, 2.044], [9.221, 5.457, 7.109], [7.95, 1.133, 5.533], [0.638, 1.765, 6.161], [10.879, 2.226, 8.831], [3.451, 1.805, 4.601], [4.672, 11.776, 11.674], [2.696, 7.172, 2.698], [1.523, 7.758, 7.256], [11.008, 6.564, 8.92], [4.002, 11.633, 2.855], [11.805, 8.128, 4.057], [0.656, 0.209, 8.242], [7.188, 3.582, 7.752], [2.333, 9.977, 8.058], [2.075, 5.187, 0.965]]}}, "run_times": ["melt and quench on the learned potential PET-MAD-S 1.6, 6 runs (100 atoms): 3,470 to 8,912 s each on 4 vCPUs (Intel Xeon).", "tight r²SCAN relaxation in our DFT code, 6 runs (100 atoms): 35 to 86 s each on 16 vCPUs (AMD EPYC, Intel Xeon).", "r²SCAN relaxations in our DFT code at a strain of each sign, 25 runs (100 atoms): 44 to 237 s each on 16 vCPUs (AMD EPYC, Intel Xeon)."]}